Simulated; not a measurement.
{"formula": "LuRhAl", "space_group": "Pnma", "property": "electron–phonon coupling and superconductivity", "method": {"name": "Harmonic phonons and their coupling to the electrons by linear response in r²SCAN, without spin–orbit coupling, and then the isotropic Eliashberg equations, with an assumed μ* of 0.13, the conventional value (arXiv:cond-mat/9604124), which we take at the phonons' root mean square energy", "program": "dft", "known_error": "In our tests on 39 superconductors it gave 0.3 to 5.5 times the measured transition temperature, and typically 1.3 times, on 20 its λ was typically 1.5 times the value inferred from experiment, and a few metals that hardly superconduct, or don't, got transitions of up to 12 K."}, "notes": ["The mesh of phonons stands for a supercell 11 Å wide. The electrons' smearing of 0.4 eV, with which the phonons were calculated, can hide a weak charge-density wave. For the sums over the Fermi surface, the phonons and their coupling were interpolated onto a much denser mesh.", "With an eighth of the points on the mesh for the Fermi surface, λ comes out within 1%, and the transition within 0.1 K. The full mesh's density of states is within 3% of the converged one. The phonons' own mesh wasn't refined. At q = (0, 0, 0.5), q = (0, 0.5, 0.5), q = (0.5, 0, 0.5) and q = (0.5, 0.5, 0.5) in the reciprocal axes of the cell that is given, where a distortion would double the primitive cell, the phonons are merely interpolated, so an instability there could be missed.", "Our own script gets the gap at 0 K, which is Δ and not 2Δ, from the isotropic transition by Mitrović's fit, the coherence length from that gap, and the penetration depth from λ and the plasma energy, as means over directions for a crystal without defects."], "caution": "Some of these results are doubtful; see the notes after them.", "structure": {"cell": {"a": 6.692, "b": 4.157, "c": 7.832}, "sites": [["Lu", "4c", 0.0346, 0.25, 0.178], ["Rh", "4c", 0.2636, 0.25, 0.8757], ["Al", "4c", 0.1372, 0.25, 0.5587]], "relaxed_in": "r²SCAN", "starting_structure": "a calculated one from the Open Quantum Materials Database"}, "values": {"electron_phonon_coupling_lambda": 0.49, "lambda_by_the_element_that_moves": {"Lu": 0.23, "Rh": 0.18, "Al": 0.08}, "three_lowest_branches_share_of_lambda_percent": 29, "most_strongly_coupled_share_of_the_zone_that_gives_half_of_lambda_percent": 45, "superconducting_temperature_K": 0.74, "superconducting_temperature_at_other_mu_star_K": {"0.10": 1.3, "0.16": 0.37}, "superconducting_temperature_anisotropic_K": 0.82, "superconducting_temperature_by_mcmillans_formula_K": 0.88, "superconducting_temperature_by_allen_and_dynes_formula_K": 0.9, "superconducting_gap_meV": 0.11, "london_penetration_depth_nm": 63, "coherence_length_nm": 560, "sommerfeld_coefficient_with_phonon_enhancement_mJ_per_K2_per_mol_of_formula_units": 5.3, "states_of_both_spins_at_fermi_level_per_eV_per_atom": 0.51, "plasma_energy_eV": 3.9, "root_mean_square_fermi_speed_1e6_m_per_s": 0.45, "coupling_weighted_logarithmic_mean_phonon_energy_meV": 12, "coupling_weighted_root_mean_square_phonon_energy_meV": 17, "lambda_times_mean_square_phonon_energy_meV2": 130, "phonon_energy_below_which_half_of_lambda_lies_meV": 12, "highest_phonon_energy_meV": 38}, "ground_state": {"method": "r²SCAN", "program": "dft", "energy_above_hull_meV_per_atom": 0, "magnetic_order": "none"}, "notes_on_the_results": {"notes": ["The anisotropic transition temperature is from equations that let the gap vary over the Fermi surface, and follow the density of states away from the Fermi level. At a quarter of that temperature, the middle 90% of the states at the Fermi level have gaps of 0.095 to 0.152 meV, a spread of 48% of their mean. With a transition under 1 K, that spread is unsure, and isn't among the values.", "The remaining notes are on the crystal's structure and ground state.", "Learned potentials relaxed some other structures of this formula and put them higher, and DFT didn't calculate them, so one may still be lower."]}, "run_times": {"this_property": ["r²SCAN single point (12 atoms, 54 k-points): 10 s on 4 vCPUs (Intel Xeon).", "r²SCAN single point (12 atoms, 420 k-points): 8 s on 16 vCPUs (AMD EPYC).", "r²SCAN relaxation (12 atoms, 200 k-points, 5 steps): 8 s on 16 vCPUs (AMD EPYC).", "r²SCAN DFPT electron–phonon coupling with its ground state, Boltzmann resistivity and Eliashberg equations (12 atoms, 216 k-points, 8-point q-mesh, 4,096-point fine k- and q-mesh): 1.8 h on 60 vCPUs (Intel Xeon).", "Together these used 110 vCPU-hours."]}}